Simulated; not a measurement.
{"formula": "LaAcCrN4", "space_group": "P2_1/m", "property": "refractive index and optical absorption", "method": {"name": "r²SCAN by independent particles, moved to HSE06's gap, without excitons, local fields, phonons or spin–orbit coupling", "program": "dft", "known_error": "In our tests on 54 crystals with direct gaps over 1.2 eV, it missed the refractive index measured below the gap by 3% on average, while Abbe numbers were about a quarter too high, and absorption near the edge was often only half the measured."}, "notes": ["r²SCAN misplaces the f levels of La, so the transitions from or to them are unreliable.", "The onsets share the error of HSE06's gap. In our tests on eight compounds of Cr, Fe, Co or Ni without moments, HSE06's gap was always wider than the measured one, by 0.5 to 2.3 eV, about as much as it lay above plain r²SCAN's.", "Coordinates of k are in the reciprocal axes of the conventional cell.", "The remaining notes are on the crystal's structure and ground state.", "The gap in r²SCAN is typically 20 to 30% too narrow, by our tests."], "values": {"refractive_index_at_long_wavelengths": 2.62, "electronic_permittivity": 6.87, "refractive_index_at_589_nm": 2.81, "refractive_index_at_589_nm_by_polarisation": {"along b": 2.76, "at 46° from c": 2.79, "at 26° from a": 2.87}, "birefringence_at_long_wavelengths": 0.071, "birefringence_at_589_nm": 0.105, "abbe_number": 10, "onset_of_direct_absorption_at_1_per_μm_eV": 2.92, "onset_above_band_gap_eV": 0.14, "onset_of_direct_absorption_at_10_per_μm_eV": 3.21, "direct_absorption_at_589_nm_per_μm": 0, "efficiency_of_an_ideal_solar_cell_0.5_μm_thick_by_direct_absorption_percent": 5.3}, "structure": {"cell": {"a": 5.711, "b": 5.632, "c": 7.398, "beta": 109.56}, "sites": [["La", "2e", 0.2067, 0.25, 0.0267], ["Cr", "2e", 0.7762, 0.25, 0.2049], ["Ac", "2e", 0.2957, 0.25, 0.5698], ["N", "2e", 0.5657, 0.25, 0.3294], ["N", "2e", 0.6211, 0.25, 0.9616], ["N", "4f", 0.0315, 0.5081, 0.7344]], "relaxed_in": "r²SCAN", "starting_structure": "a calculated one from the Alexandria database"}, "ground_state": {"method": "r²SCAN", "program": "dft", "energy_above_hull_meV_per_atom": 51, "magnetic_order": "none"}, "notes_on_the_results": {"notes": ["Every transition is moved up by 0.73 eV, which makes the least direct gap 2.90 eV, as in HSE06. The band gap in HSE06 is 2.77 eV, and without phonons nothing is absorbed between the two.", "The transition across r²SCAN's least direct gap, at a point near k = (0.31, 0.04, 0.03), is weak: its Kane energy 2|p|²/m is 0.12 eV, as a mean over polarisations. The first transition at that point whose mean Kane energy is 1 eV or more lies 1.69 eV higher.", "Some polarisation reaches 1 per μm at 2.90 eV, and at 3.11 eV all of them do, a spread of 0.21 eV. The first polarisation lies at 20° from c and the last at 43° from a, 87° apart.", "Up to 10 eV, the mean ε₂, smoothed by 0.1 eV, has peaks of 8.6 at 5.4 eV and 9.4 at 6.3 eV.", "Sunlight (AM1.5G) offers 3.3 mA/cm² above the band gap of 2.77 eV, of which a film 500 nm thick on a mirror, with no reflection at its front, absorbs 2.3 by direct transitions. With only the radiative loss of a perfect absorber with that gap, a film's efficiency would be 5.3%."]}, "run_times": {"this_property": ["HSE06 single point with band energies (14 atoms, 48 k-points, bands at 8 k-points): 52 s on 16 vCPUs (Intel Xeon).", "r²SCAN single point with independent-particle optics, 2 runs (14 atoms, 72 k-points): 51 s (1 k-point for the optics, 80 empty bands) and 16 min (105 empty bands, k·p interpolation between the k-points) on 4 vCPUs (Intel Xeon).", "Together these used 80 vCPU-minutes."]}}